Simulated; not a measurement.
{"step": "[CH3][N]1[Si]2[N]([CH3])[C]12[CH3]* → cyclo[C(CH3)(NCH3)N(CH3)Si]*", "face": "NiSi(010)", "about": "Part of a network of reactions for the thermal atomic layer deposition of NiSi on itself. The slab was cut from the crystal at rev-vdW-DF2's lattice (a = 5.156, b = 3.364, c = 5.600 Å), and is 6.7 Å thick, with its lowest 40% of atoms held and Ni and Si outermost. In rev-vdW-DF2 its surface energy is 16% above that of the lowest face that was tried, (111), at chemical potentials midway between those of the film's equilibria with its two neighbouring solids. In rev-vdW-DF2's tests of this slab with Cl, CO and an adatom, a finer k-mesh than the energies' moved an energy of adsorption by up to 0.01 eV (0.9%), a wider cell (where the site was the same) by 0.05 eV (3.9%), and more held layers by 0.03 eV (2.3%), where the percentages are of those energies' mean size. Large adsorbates in the wide cell also shift the top atoms sideways, by up to 0.5 Å, which those tests don't cover. ", "method": "Plane-wave PAW DFT in our DFT code. rev-vdW-DF2 made the structures and vibrations, from starts that learned potentials proposed, and r²SCAN+rVV10, optB88-vdW and RPBE are single points on those structures. optB88-vdW is close kin to rev-vdW-DF2, so their agreement shows little, and RPBE has no dispersion, so it binds large fragments too weakly. A star marks what is adsorbed. Each fragment is alone in its cell on a clean face, where a film that grows is crowded and rough. Energies are electronic, with no zero-point energy unless they say so. The slab is Ni40Si40, with its lowest 32 atoms held, in a cell of 1.16 nm² by 25 Å, with a dipole correction. Its k-mesh is 2×2 shifted for structures and 3×3 shifted for energies, which are extrapolated from a Gaussian smearing of 0.2 eV. Each energy had a search for lower electronic states. rev-vdW-DF2's also tested for a magnet, and the other methods have spin only where it found one. Wavenumbers are with the slab held still, so by the reduced mass the stretch of a bond to one of its atoms is too low, by up to about half where that atom is much the lighter. Reactants and products are each at their lowest found, and apart, from runs that aren't among those timed here. Atoms count as bonded within 1.22 times the sum of their covalent radii plus 0.1 Å, and hollows of different stacking aren't told apart.", "search": "The learned potential PET-MAD began 18 scans and 40 guesses with the bonds half made, and refined the lowest, which it also tried at 24 other places. Another learned potential climbed from 32 copies of the lowest tops. DFT tried 4 of the lowest paths, and a lower one may exist. Moves between sites and conformers are taken to be faster than the step. One calculator jumped between all these structures, which is the likely cause of any warning on its trajectory's energy.", "known_errors": ["Against 15 barriers of small molecules on Ru, Rh, Ir and NiAl, derived from measurements (three are those of functionals that match molecular beams, one of them RPBE), the mean absolute error was 0.41 eV (46% of the mean size) in rev-vdW-DF2, 0.50 (55%) in r²SCAN+rVV10, 0.35 (39%) in optB88-vdW and 0.16 (18%) in RPBE. On average rev-vdW-DF2 put the 7 from the gas 0.56 eV (77%) too low, the 5 splittings on the surface 0.29 eV (31%) too low and the 3 recombinations 0.28 eV (22%) too high. In rev-vdW-DF2, 29 differences between them of over 0.2 eV (0.87 on average) were 58% off, and 86% had the right sign. So rev-vdW-DF2 missed our pass mark (0.2 eV and 25%, with differences under 50% off and 85% right in sign). RPBE met it. Trends between faces are barely tested. No measured case had a halogen, a precursor or a large ligand, or was on Mo or a silicide.", "A random 162 steps were searched again on PET-MAD alone, about three times as hard and from another seed. In rev-vdW-DF2 its top was over 0.1 eV lower (about 14% of a typical barrier) in 24, and that much higher in 11. Only 10 of the lower ones were converged saddles that lead to the products, and those were at most 0.5 eV lower.", "As a test of the program alone, VASP made r²SCAN+rVV10 single points on the same structures for 1099 steps of smaller fragments without spin. Its barriers differed from our DFT code's by a mean 0.004 eV (0.6% of their mean size), and by at most 0.03."], "outcome": "The top is a saddle that was converged on DFT's forces, with a negative curvature along its mode. DFT relaxations from its two sides gave the structures before and after it. Those could stop at 0.05 eV/Å, so either may be a shelf and no true minimum.", "top_above_the_reactants_eV": {"rev-vdW-DF2": 0.31, "r²SCAN+rVV10": 0.33, "optB88-vdW": 0.31, "RPBE": 0.35, "range": "0.04 eV, 12% of their mean size (0.02 eV without RPBE)"}, "reaction_energy_eV": {"rev-vdW-DF2": 0.26, "r²SCAN+rVV10": 0.12, "optB88-vdW": 0.31, "RPBE": 0.86, "range": "0.74 eV, 191% of their mean size (0.19 eV without RPBE)", "signs": "agree"}, "rates": {"about": "By transition-state theory, at kT/h over the highest in free energy of the top and the two sides, with no tunnelling, diffusion or count of equivalent paths. Where two fragments meet, a constant is per site, and is to be multiplied by both coverages. The adsorbate's atoms vibrate harmonically on a rigid slab, with imaginary modes and those under 50 cm⁻¹ raised to that, which understates the entropy of what is loosely bound.", "forward": {"rev-vdW-DF2_zero_point_change_to_the_top_eV": -0.02, "rev-vdW-DF2_prefactor_over_the_top_at_300_°C_per_s": "1.1e+12", "log10_rate_constant_per_s": {"r²SCAN+rVV10": [9.3, 9.7], "optB88-vdW": [7.2, 8.2], "RPBE": [1.4, 3.0, 4.1], "range_without_RPBE": [1.5, 1.5, 1.5]}}, "backward": {"rev-vdW-DF2_zero_point_change_to_the_top_eV": -0.01, "rev-vdW-DF2_prefactor_over_the_top_at_300_°C_per_s": "4.7e+14", "log10_rate_constant_per_s": {"rev-vdW-DF2": [13.0, 13.1, 13.1], "r²SCAN+rVV10": [12.4, 12.9, 13.1], "optB88-vdW": [13.0, 13.1, 13.1], "RPBE": [13.0, 13.1, 13.1], "range": [0.6, 0.2, 0.0], "range_without_RPBE": [0.6, 0.2, 0.0]}}}, "in_rev-vdW-DF2": {"apart": {"[CH3][N]1[Si]2[N]([CH3])[C]12[CH3]*": "Si to 1 Ni and 1 Si", "cyclo[C(CH3)(NCH3)N(CH3)Si]*": "N to 1 Si; C to 1 Si; Si to 2 Ni and 3 Si"}, "along_the_path": {"before": {"eV_against_the_top_on_the_structures_mesh": -0.31, "parting_N5–Si6_Å": 1.9, "bonded": "Si to 1 Ni and 2 Si"}, "top": {"eV_against_the_top_on_the_structures_mesh": 0.0, "parting_N5–Si6_Å": 2.48, "bonded": "Si to 2 Ni and 2 Si"}, "after": {"eV_against_the_top_on_the_structures_mesh": -0.57, "parting_N5–Si6_Å": 2.98, "bonded": "N to 1 Si; Si to 2 Ni and 4 Si"}}, "at_the_top": {"bonds_to_the_slab_Å": {"Si6–Ni(s)": [2.23, 2.72], "Si6–Si(s)": [2.36, 2.66]}, "own_bonds_Å": {"C1–N5": 1.44, "Si6–N7": 1.78, "N7–C8": 1.45, "N5–C12": 1.3, "N7–C12": 1.37, "C12–C13": 1.5}, "bader_charge_e": 0.29, "bader_charges_e": {"C1": 0.35, "N5": -1.18, "Si6": 1.01, "N7": -1.45, "C8": 0.35, "C12": 1.04, "C13": 0.02}, "work_function_eV": {"clean": 5.01, "with_it": 3.68}, "d_band_centre_of_the_bonded_atoms_when_clean_eV": -1.77, "largest_move_of_a_slab_atom_Å": 0.22, "wavenumbers_cm-1": "86i 32 50 61 97 101 110 125 132 152 180 241 290 330 339 450 539 551 649 807 938 1007 1039 1078 1098 1104 1134 1212 1337 1360 1385 1414 1417 1421 1430 1437 1441 1452 1597 2871 2908 2923 2951 2957 2967 2991 3004 3064", "structure_Å": "C1 0.00 0.00 3.04; H2 -0.49 0.15 4.01; H3 0.49 -0.99 3.03; H4 -0.80 -0.04 2.27; N5 0.93 1.05 2.69; Si6 1.94 2.78 1.22; N7 2.22 2.84 2.98; C8 3.19 3.67 3.67; H9 3.61 4.39 2.95; H10 4.03 3.08 4.07; H11 2.73 4.24 4.49; C12 1.54 1.79 3.56; C13 1.58 1.63 5.05; H14 1.23 2.54 5.55; H15 0.96 0.78 5.37; H16 2.61 1.45 5.38; Si(s) 1.80 5.16 0.06; Si(s) -0.10 2.74 0.04; Ni(s) 3.41 1.73 -0.08; Ni(s) 3.92 4.20 0.02"}}, "notes": ["Past the top further bonds part, to give SiN(C(CH3)(NCH3))(CH3)*, so the path doesn't end at the equation's products, and any backward rate follows only from detailed balance.", "In RPBE the top lies below the reactants or the products, so the barrier is only the rise to the higher of those."], "run_times": ["a search for a fragment's poses with the learned potential PET-MAD (96 atoms): 1,610 s on 16 vCPUs (AMD EPYC).", "a search for a step's saddles with the learned potential PET-MAD (96 atoms): 1,317 s on 16 vCPUs (AMD EPYC).", "rev-vdW-DF2 search for a saddle and its ends in our DFT code, with the learned potential PET-MAD choosing the steps, 2 runs (96 atoms): 469 to 1,169 s each on 16 vCPUs (AMD EPYC).", "rev-vdW-DF2 relaxation of a slab in our DFT code (80 atoms): 40 s on 16 vCPUs (Intel Xeon).", "rev-vdW-DF2 single point on a slab in our DFT code, with a search for lower electronic states, 3 runs (80 to 96 atoms): 38 to 545 s each on 16 vCPUs (AMD EPYC, Intel Xeon).", "r²SCAN+rVV10 single point on a slab in our DFT code, with a search for lower electronic states, 2 runs (80 to 96 atoms): 406 to 477 s each on 16 vCPUs (Intel Xeon).", "optB88-vdW single point on a slab in our DFT code, with a search for lower electronic states, 2 runs (80 to 96 atoms): 35 to 71 s each on 16 vCPUs (AMD EPYC).", "RPBE single point on a slab in our DFT code, with a search for lower electronic states, 2 runs (80 to 96 atoms): 28 to 48 s each on 16 vCPUs (AMD EPYC).", "searches for saddles and their ends with a learned potential, and not DFT (96 atoms): 34 s on one shared H100.", "rev-vdW-DF2 force constants of an adsorbate by finite differences in our DFT code, 3 runs (96 atoms): 672 to 1,732 s each on 16 vCPUs (Intel Xeon)."]}